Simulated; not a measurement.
{"formula": "KLiMoO4·H2O", "space_group": "Pbca", "property": "Bader charges", "method": {"name": "r²SCAN, with Bader's analysis of the density", "program": "our DFT code", "known_error": "In our tests on over 100 crystals, our DFT code's and VASP's mean charges of an element differed by 0.01 e in the median, and by about 0.3 e at most, in perchlorates, where our DFT code's match a calculation with all the electrons."}, "notes": ["Sites are numbered by element in the order of the structure's list, and are given only where an element's atoms differ by 0.05 e or more.", "A Bader charge is not an oxidation state: in a salt it's usually smaller, and in an alloy it also counts how the atoms share the space.", "Our own script averages the atoms' charges, and gives any maximum of the density on a bond between two like atoms of a non-metal or metalloid to those atoms.", "The remaining notes are on the crystal's structure and ground state.", "In a wide-gap oxide of Ti, V, Nb, Ta, Mo or W, the gap in r²SCAN is typically 0 to 15% below the measured edge of absorption, by our tests."], "values": {"mean_charges_e": {"K": 0.89, "Li": 0.9, "Mo": 2.7, "O": -1.15, "H": 0.63}, "charges_of_unlike_sites_e": {"O1": -1.03, "O2": -1.14, "O3": -1.13, "O4": -1.31, "O5": -1.14}, "mean_basin_volumes_Å3": {"K": 20.1, "Li": 3.0, "Mo": 11.2, "O": 18.5, "H": 1.6}}, "structure": {"cell": {"a": 7.675, "b": 12.818, "c": 10.601}, "sites": [["K", "8c", 0.1874, 0.133, 0.1969], ["Li", "8c", 0.0127, 0.1766, 0.9314], ["Mo", "8c", 0.0632, 0.6243, 0.8696], ["O", "8c", 0.0327, 0.005, 0.6681], ["O", "8c", 0.0659, 0.1944, 0.5192], ["O", "8c", 0.0809, 0.7027, 0.7324], ["O", "8c", 0.139, 0.6048, 0.447], ["O", "8c", 0.226, 0.1011, 0.9337], ["H", "8c", 0.1611, 0.5293, 0.4436], ["H", "8c", 0.2521, 0.6352, 0.4729]], "relaxed_in": "r²SCAN", "starting_structure": "a measured one from the Crystallography Open Database"}, "ground_state": {"method": "r²SCAN", "program": "our DFT code", "energy_above_hull_meV_per_atom": 0, "magnetic_order": "none"}, "run_times": {"this_property": ["Our DFT code, r²SCAN single point with Bader charges (80 atoms, 54 k-points): 1.8 min on 16 vCPUs (AMD EPYC)."]}}